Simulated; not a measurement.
{"formula": "Ti2Mn4Ga3C3", "space_group": "C2/c", "property": "electric field gradients and quadrupole couplings", "method": {"name": "r²SCAN", "program": "dft", "known_error": "In our tests on 74 crystals, none a known magnet or with a U, 83 quadrupole couplings lay typically 10% from the measured ones, but small ones can be far off, and in four salts with nearly degenerate d orbitals Fe's Mössbauer splittings were mostly 1.6 to 3 times too large."}, "notes": ["The gradients are for atoms at rest. Vzz is the tensor's principal value of largest size. A coupling is the size of eQVzz/h, for the isotope's tabulated quadrupole moment Q (Stone, IAEA, INDC(NDS)-0833, 2021). A site's number counts its element's sites in the structure's order.", "The gradients are those of the magnetic state, whose order, uneven filling of the orbitals or slight distortion can give a site a gradient or an asymmetry that the structure's symmetry forbids. Where it makes a site's atoms differ, the largest is given. An NQR line leaves out the hyperfine field of that order, which would split it.", "The remaining notes are on the crystal's structure and ground state.", "r²SCAN can give a metal moments that are too large, or that the real one lacks, and can choose the wrong order."], "caution": "Some of these results are doubtful; see the notes after them.", "values": {"sites": {"Ti": {"Vzz_1e21_V_per_m2": 0.8, "asymmetry": 0.79, "isotope": "49Ti", "quadrupole_coupling_size_MHz": 4.81, "highest_NQR_line_MHz": 0.961}, "Mn1": {"Vzz_1e21_V_per_m2": 0.61, "asymmetry": 0.89, "isotope": "55Mn", "quadrupole_coupling_size_MHz": 4.88, "highest_NQR_line_MHz": 1.31}, "Mn2": {"Vzz_1e21_V_per_m2": -0.62, "asymmetry": 0.91, "isotope": "55Mn", "quadrupole_coupling_size_MHz": 4.98, "highest_NQR_line_MHz": 1.34}, "Ga1": {"Vzz_1e21_V_per_m2": -10.8, "asymmetry": 0.35, "Vzz_axis": "at 37° to its shortest bond (to Mn)", "isotope": "69Ga", "quadrupole_coupling_size_MHz": 44.7, "highest_NQR_line_MHz": 22.8}, "Ga2": {"Vzz_1e21_V_per_m2": -10.8, "asymmetry": 0.37, "Vzz_axis": "at 37° to its shortest bond (to Mn)", "isotope": "69Ga", "quadrupole_coupling_size_MHz": 44.5, "highest_NQR_line_MHz": 22.7}, "C1": {"Vzz_1e21_V_per_m2": -1.24, "asymmetry": 0.44}, "C2": {"Vzz_1e21_V_per_m2": 0.65, "asymmetry": 0.09}}}, "structure": {"cell": {"a": 8.903, "b": 5.121, "c": 12.998, "beta": 103.2}, "sites": [["Ti", "8f", 0.0507, 0.0829, 0.904], ["Mn", "8f", 0.1115, 0.415, 0.0833], ["Mn", "8f", 0.2228, 0.4179, 0.4167], ["Ga", "4e", 0, 0.5342, 0.25], ["Ga", "8f", 0.1916, 0.1077, 0.2506], ["C", "4c", 0.25, 0.25, 0], ["C", "8f", 0.0839, 0.2515, 0.5]], "relaxed_in": "r²SCAN", "starting_structure": "a calculated one from the Open Quantum Materials Database"}, "ground_state": {"method": "r²SCAN", "program": "dft", "energy_above_hull_meV_per_atom": 78, "magnetic_order": "ferromagnetic"}, "notes_on_the_results": {"notes": ["By Löwdin's projections, Ga1's p orbital along the axis of Vzz holds 1.03 electrons, and the two across it 0.71 each on average; Ga2's p orbital along the axis of Vzz holds 1.02 electrons, and the two across it 0.71 each on average. These counts move charge from anions to cations, so they compare only between sites with like neighbours, and to about 0.03 electron. In our tests such counts followed large changes of a gradient, but not always those of about 10%.", "At Ti, Mn1, Mn2, C1 and C2, a coarser mesh of k-points may change the gradient by up to a quarter, or by 0.04 × 10²¹ V/m² where it is small.", "Where the asymmetry is near 1, Vzz's sign and axis say little."]}, "run_times": {"this_property": ["r²SCAN single point with electric field gradients, 2 runs (24 atoms, spin-polarised): 1.8 min (300 k-points) and 1.8 min (735 k-points) on 16 vCPUs.", "r²SCAN single point (24 atoms, 300 k-points, spin-polarised): 2.3 min on 16 vCPUs (Intel Xeon).", "Together these used 93 vCPU-minutes."]}}